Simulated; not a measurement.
{"film": "amorphous In–Ga–Zn oxide (In:Ga:Zn = 2:1:2)", "defect": "an oxygen vacancy", "method": "Plane-wave PAW DFT in VASP 6.6.1, with the potentials In_d, Ga_d_GW, Zn, O and H, at 450 eV, in a periodic amorphous cell of about 72 metal atoms, made self-consistent at the one k-point (¼, ¼, ¼). Each run begins with a rough one in PBEsol, which in a charged cell gives a BRMIX warning, as it starts from neutral atoms. Every run is a single point at a structure that r²SCAN relaxed in our DFT code, in a cell that a learned potential had quenched. A defect's structure is a minimum from a search about one site. It needn't be the lowest there, nor its charge the stable one. The cell has one defect for about 100 O, and a uniform background cancels any charge. Its O are matched to the perfect film's by the least movement, which also names any vacant site, and a distance from the defect is from the nearest of that site and its H. The O K edge is the absorption of X-rays by one O's 1s electron, in the dipole approximation, as the mean of three polarisations. The cell is made self-consistent, without spin, with a whole 1s electron or half of one taken from that O and from the cell, in the meta-GGA r²SCAN or LAK. With that density held, the empty levels are found at four special k-points. A line's energy is its level, plus the cost in total energy of the whole hole in the same functional, plus one constant for each method, which puts crystalline ZnO's highest peak at 537.6 eV, the median of seven published spectra, which span 1.1 eV. Lines are Gaussians, 1 eV wide at half height, and there are no vibrations or excitations of a second electron. Everything is for 528 to 548 eV. The edge is where the cross-section first reaches 0.25 Mb, the mean energy is weighted by it, and a peak is a maximum that stands out by 3% of the highest. An initial-state shift is the depth of r²SCAN's 1s level with no hole, less the mean in the perfect cell. For that, the levels of the half of the atoms that lie furthest from the defect are aligned with the perfect cell's. The O is the hydroxyl's, or at a vacancy the one within 4 Å whose level the vacancy changes most, up or down. It's compared with the O at the same site of the perfect film. A film's spectrum would be the mean over all its O. The initial-state shifts aren't corrected for the charged defect's periodic images or background. In, Ga and Zn count as bonded to O within 2.65, 2.35 and 2.5 Å, and to H within 2.45, 2.2 and 2.25, and H to O within 1.3.", "film's_making": "The film is modelled by 7 cubic, periodic and stoichiometric cells of 161 atoms, with no surface and no hydrogen of their own. A learned potential cooled each from a melt, at 10 K/ps from 1,900 to 700 K, at no pressure. 1 more of this film's cells was dropped for beginning to crystallise. r²SCAN relaxed the cells to zero pressure, though a cube keeps a shear stress of about 1 GPa, and aged them: it put a vacancy (neutral, and +2) or a proton at each O, or a hydride beside each metal atom, relaxed, undid that and relaxed again, and kept any form that was over 0.04 eV lower with no O–O or metal–metal bond. A wider search can still find lower ones. A sputtered or ALD film isn't made so, and its structure may differ.", "known_errors": "At three sites in r²SCAN with a whole hole, a 3×3×3 mesh in place of the four k-points changed the cross-section by 1% on average, and moved the edge and peaks by at most 0.1 eV, though a faint peak can come or go. No larger cell was tried, and no second code has repeated a spectrum.", "lab_check": "Six measured peaks of crystalline β-Ga₂O₃, In₂O₃ and Mg(OH)₂ were compared with our nearest ones. On the scale that we had fixed beforehand, from the highest peaks of ZnO and MgO, r²SCAN's with a whole hole were 1.0 eV off on average, or 30% of the peaks' spacing, which misses our bar of 15%. That matched different peaks of MgO, so after seeing the spectra we set the scale here on ZnO alone. On it the miss is 0.5 eV (15%) with a whole hole in either functional, which is no fresh test. Half a hole does as well on the oxides, but gives no separate first peak in the hydroxide. The heights weren't checked, and we found no measured spectrum of a film like these or of a defect.", "series": "O K edges: oxygen vacancies in amorphous In–Ga–Zn oxide (In:Ga:Zn = 2:1:2)", "cell": {"name": "cell 7, site 105", "atoms_with_no_defect": "In28 Ga14 Zn28 O91", "side_Å": 12.69, "film's_density_g/cm³": 6.03}, "charge": "+2", "metals_about_the_vacant_site_in_the_perfect_film": "In2Zn", "atoms_within_4_Å_of_the_defect_or_described_below,_by_their_numbers_in_this_cell,_xyz_in_Å": "the vacant site: 0.00 0.00 0.00; In 3: -1.54 -0.84 -1.46; O 145: 1.54 1.80 -0.28; O 102: -1.73 1.24 -1.22; Zn 54: -0.19 2.46 -0.84; O 153: -2.49 -0.67 0.68; Zn 42: -1.58 0.09 2.27; O 157: 2.01 -1.90 0.55; O 84: 0.13 -2.27 -1.69; In 0: 2.88 0.12 -0.38; O 151: -0.15 -0.85 2.94; Zn 45: 0.76 -2.31 2.12; O 80: -0.45 -0.35 -3.33; Ga 36: 1.12 -1.26 -2.97; O 123: 2.55 -0.30 -2.36; O 127: -2.22 1.84 1.99; Ga 39: 1.09 -3.45 -0.56; In 23: -3.43 1.27 0.11; Zn 59: -0.69 3.27 1.77; Ga 33: 2.52 2.68 1.15; O 144: 0.01 -3.78 0.98; O 125: 3.49 1.08 1.45", "O": "atom 102", "is": "the most changed O within 4 Å", "neighbours_(and_how_many_O_each_metal_has)": "Zn at 2.00 Å (4 O), Zn at 2.08 Å (6 O), In at 2.11 Å (5 O), In at 2.16 Å (5 O)", "from_the_defect_Å": 2.46, "in_the_perfect_film": "Zn at 1.96 Å (4 O), Zn at 1.97 Å (5 O), In at 2.14 Å (5 O), In at 2.15 Å (6 O)", "moved_from_there_Å": 0.34, "initial-state_shift_in_r²SCAN_eV": 0.38, "of_which_the_change_from_the_perfect_film_eV": 0.54, "absorption_in_the_perfect_film": {"cross-section_in_Mb_at_every_0.5_eV_from_528_eV": {"r²SCAN, whole hole": "0.00 0.00 0.00 0.00 0.00 0.01 0.04 0.10 0.22 0.42 0.65 0.70 0.64 0.73 0.94 1.05 1.01 0.91 0.73 0.68 0.82 0.87 0.79 0.68 0.59 0.53 0.47 0.43 0.40 0.36 0.34 0.34 0.36 0.40 0.41 0.40 0.43 0.42 0.39 0.38 0.37", "r²SCAN, half a hole": "0.00 0.00 0.00 0.00 0.01 0.04 0.09 0.16 0.29 0.47 0.60 0.58 0.58 0.71 0.94 1.09 1.11 0.97 0.82 0.90 0.99 1.00 1.00 0.94 0.82 0.70 0.62 0.57 0.50 0.43 0.42 0.43 0.46 0.47 0.46 0.49 0.50 0.49 0.48 0.45 0.41", "LAK, whole hole": "0.00 0.00 0.00 0.00 0.00 0.01 0.05 0.11 0.24 0.44 0.64 0.66 0.64 0.81 1.00 1.02 0.93 0.82 0.66 0.65 0.78 0.81 0.75 0.67 0.59 0.52 0.45 0.41 0.39 0.35 0.32 0.32 0.35 0.39 0.40 0.39 0.42 0.41 0.39 0.37 0.36"}, "peaks_in_eV_(and_Mb)": {"r²SCAN, whole hole": "533.3 (0.72), 535.5 (1.05), 538.3 (0.87), 546.1 (0.43)", "r²SCAN, half a hole": "533.1 (0.60), 535.8 (1.12), 538.2 (1.00), 545.8 (0.50)", "LAK, whole hole": "533.3 (0.68), 535.2 (1.04), 538.3 (0.82), 546.1 (0.42)"}, "edge_eV": {"r²SCAN, whole hole": 532.08, "r²SCAN, half a hole": 531.88, "LAK, whole hole": 532.04}, "mean_energy_eV": {"r²SCAN, whole hole": 538.8, "r²SCAN, half a hole": 539.06, "LAK, whole hole": 538.76}}, "absorption_with_the_defect": {"cross-section_in_Mb_at_every_0.5_eV_from_528_eV": {"r²SCAN, whole hole": "0.00 0.00 0.00 0.00 0.01 0.05 0.14 0.25 0.42 0.57 0.64 0.69 0.71 0.80 0.91 0.92 0.94 0.85 0.68 0.58 0.60 0.65 0.66 0.70 0.69 0.63 0.57 0.49 0.42 0.37 0.36 0.37 0.37 0.36 0.34 0.30 0.28 0.30 0.31 0.31 0.33", "r²SCAN, half a hole": "0.00 0.00 0.00 0.00 0.03 0.09 0.20 0.35 0.50 0.58 0.61 0.61 0.68 0.84 0.97 1.06 1.08 0.94 0.76 0.73 0.79 0.80 0.83 0.86 0.83 0.80 0.74 0.66 0.57 0.49 0.46 0.47 0.45 0.41 0.36 0.34 0.34 0.35 0.34 0.36 0.38", "LAK, whole hole": "0.00 0.00 0.00 0.00 0.02 0.09 0.17 0.27 0.43 0.55 0.62 0.67 0.70 0.84 0.95 0.92 0.88 0.77 0.63 0.55 0.57 0.60 0.63 0.68 0.67 0.61 0.55 0.48 0.41 0.38 0.36 0.35 0.35 0.35 0.33 0.29 0.28 0.29 0.30 0.30 0.33"}, "peaks_in_eV_(and_Mb)": {"r²SCAN, whole hole": "535.9 (0.94), 539.7 (0.70)", "r²SCAN, half a hole": "535.8 (1.09), 539.4 (0.86)", "LAK, whole hole": "535.0 (0.95), 539.7 (0.68)"}, "edge_eV": {"r²SCAN, whole hole": 531.5, "r²SCAN, half a hole": 531.17, "LAK, whole hole": 531.43}, "mean_energy_eV": {"r²SCAN, whole hole": 538.39, "r²SCAN, half a hole": 538.57, "LAK, whole hole": 538.33}}, "change_from_the_perfect_film_eV": {"edge": {"r²SCAN, whole hole": -0.58, "r²SCAN, half a hole": -0.71, "LAK, whole hole": -0.61}, "mean energy": {"r²SCAN, whole hole": -0.41, "r²SCAN, half a hole": -0.49, "LAK, whole hole": -0.44}}, "run_times": ["r²SCAN ground state, with core levels and field gradients, in VASP, 2 runs (160 to 161 atoms): 686 to 905 s each on 16 vCPUs (AMD EPYC, Intel Xeon).", "r²SCAN single point with a core hole, and its absorption at that density, in VASP, 2 runs (160 to 161 atoms): 1,722 to 1,821 s each on 16 vCPUs (AMD EPYC, Intel Xeon).", "r²SCAN single point with half a core hole, and its absorption at that density, in VASP, 2 runs (160 to 161 atoms): 1,558 to 1,698 s each on 16 vCPUs (AMD EPYC, Intel Xeon).", "LAK single point with a core hole, and its absorption at that density, in VASP, 2 runs (160 to 161 atoms): 1,417 to 3,038 s each on 16 vCPUs (AMD EPYC, Intel Xeon).", "LAK ground state, with core levels and field gradients, in VASP, 2 runs (160 to 161 atoms): 616 to 624 s each on 16 vCPUs (Intel Xeon)."]}